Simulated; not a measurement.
{"formula": "La2YRhO6", "space_group": "P2_1/c", "property": "point defect", "of": {"defect": "N on O's site", "site": ["O", "4e", 0.3678, 0.2098, 0.0563]}, "method": {"name": "DD-RSH-CAM supercell at one k-point, with the atoms held where r²SCAN left them after a search in PBEsol, and corrected for its size", "program": "VASP 6.6.1, with our DFT code for the band gap and the permittivities, and pydefect 0.10.1 for the correction", "known_error": "Four deep acceptors' levels were 0.4 to 1.2 eV deeper than measured."}, "notes": ["Charges from +1 to −1 were calculated, in a supercell of 80 atoms whose images lie 11.4 Å apart. There, at one mean-value k-point, away from Γ, VASP relaxed twelve defect structures with PBEsol, and then, with r²SCAN, the best at each charge that the defect held. A relaxation stops, often at its first step in the second functional, once it is predicted to gain under 4 meV more in the first or 8 meV in the second, and that gain is counted. One that runs out of steps may have up to 50 meV left. The size correction (after Kumagai and Oba) uses a static permittivity of 21 to 23 by axis. Of three sites it is on the one that is lowest at a charge of −1, by 0.01 and 0.08 eV in PBEsol. Its other charges were started only there, and on another site its levels may differ.", "VASP then ran DD-RSH-CAM on three of the defect's structures and on the perfect cell, with the atoms held. Those are the states that were stable in r²SCAN or might become so, and the hybrid hasn't tested any other charge. The valence-band top is the perfect cell's highest level, moved by r²SCAN's step from its k-point to the true top, and the gap of 4.9 eV is DD-RSH-CAM's by our DFT code. DD-RSH-CAM's share of exact exchange falls from 100% at short range to 19% at long range, which is the inverse of the crystal's electronic permittivity, and is half way between at 0.3 Å. Where a band edge is made of d levels whose shell isn't full, DD-RSH-CAM's gap can be far too wide: by 1 to 3 eV in the monoxides from MnO to NiO (Liu et al., 2020, J. Phys.: Condens. Matter 32, 015502). In our tests it is 0.7 eV too wide in TiO₂, whose shell is empty, and in LiCoO₂, whose cobalt has no moment, it is 6.5 eV where HSE06 gives 4.2.", "Each charge's spin was chosen at a k-point that splits degenerate levels, and in PBEsol unless another came close there, so a higher one may be the true one. Only the nearest neighbours are listed, so longer bonds may be left out.", "The remaining notes are on the crystal's structure and ground state.", "In our tests on compounds of Rh, Ir, Pd, Pt or Au with oxygen or a halogen, the gap in r²SCAN was typically 30 to 50% narrower than HSE06's, which may itself be too wide."], "caution": "Some of these results are doubtful; see the notes after them.", "values": {"host_band_gap_eV": 4.95, "stable_charges": [1, 0, -1], "transition_levels": [{"charges": "+1/0", "above_valence_band_eV": 1.56, "below_conduction_band_eV": 3.39}, {"charges": "0/-1", "above_valence_band_eV": 2.13, "below_conduction_band_eV": 2.81}]}, "structure": {"cell": {"a": 5.712, "b": 5.904, "c": 9.88, "beta": 124.25}, "sites": [["La", "4e", 0.2673, 0.0536, 0.7509], ["Y", "2a", 0, 0, 0], ["Rh", "2d", 0.5, 0, 0.5], ["O", "4e", 0.1536, 0.0382, 0.2612], ["O", "4e", 0.2649, 0.6949, 0.0554], ["O", "4e", 0.3678, 0.2098, 0.0563]], "relaxed_in": "r²SCAN", "starting_structure": "a calculated one from the Alexandria database"}, "ground_state": {"method": "r²SCAN", "program": "our DFT code", "energy_above_hull_meV_per_atom": 32, "magnetic_order": "none"}, "notes_on_the_results": {"notes": ["As the Fermi level rises through the gap, the defect's charge goes from +1 to 0, then −1. (+1/0) lies 1.56 eV above the valence-band top and 3.39 eV below the conduction-band bottom. (0/−1) lies 2.13 eV above the valence-band top and 2.81 eV below the conduction-band bottom.", "Counting from the valence-band top, the study from r²SCAN's energies, in HSE06's gap of 3.6 eV, has (+1/0) at 1.14 eV; (0/−1) at 1.58 eV. That puts (+1/0) 2.49 eV and (0/−1) 2.05 eV below HSE06's conduction-band bottom.", "At a charge of −1, it has 1 Rh at 2.04 Å, 1 Y at 2.19 Å and 3 La at 2.43 to 2.74 Å, where O had 1 Rh at 2.07 Å, 1 Y at 2.22 Å and 3 La at 2.43 to 2.89 Å. At a charge of 0, with one unpaired electron and 85% of the atoms' spin on one N and one Rh, it has 1 Rh at 1.92 Å, 1 Y at 2.29 Å and 3 La at 2.51 to 2.87 Å, where O had 1 Rh at 2.07 Å, 1 Y at 2.22 Å and 3 La at 2.43 to 2.89 Å. At a charge of +1, with two unpaired electrons and 89% of the atoms' spin on one N and one Rh, it has 1 Rh at 1.82 Å, 1 Y at 2.39 Å and 3 La at 2.61 to 2.95 Å, where O had 1 Rh at 2.07 Å, 1 Y at 2.22 Å and 3 La at 2.43 to 2.89 Å.", "At a charge of +1, DD-RSH-CAM leaves a force of 1.0 eV/Å, net of any in the perfect cell, on an atom, so that state might gain up to some tenths of an eV by relaxing."]}, "run_times": {"this_property": ["Our DFT code, r²SCAN DFPT permittivity and Born charges with their ground state (20 atoms, 60 k-points, further k-points of its own for the field's response): 22 s on 16 vCPUs (Intel Xeon).", "Our DFT code, RPA@r²SCAN dielectric matrix at one q-point with its ground state (20 atoms, 2 k-points, 1,149 empty bands, 150 eV screening cutoff): 46 s on 16 vCPUs (Intel Xeon).", "Our DFT code, DD-RSH-CAM single point (20 atoms, 36 k-points): 2.2 min on 16 vCPUs (Intel Xeon).", "Our DFT code, DD-RSH-CAM's screened stand-in single point with band energies (20 atoms, 36 k-points, bands at 6 k-points): 5.9 min on 16 vCPUs (Intel Xeon).", "Our DFT code, r²SCAN single point (20 atoms, 36 k-points): 19 s on 4 vCPUs (Intel Xeon).", "Our DFT code, HSE06 single point with band energies (20 atoms, 36 k-points, bands at 6 k-points): 3.5 min on 16 vCPUs (Intel Xeon).", "Our DFT code, r²SCAN single point with band energies (20 atoms, 80 k-points, bands at 4 k-points): 24 s on 4 vCPUs (Intel Xeon).", "Our DFT code, r²SCAN DFPT Γ-point phonons, permittivity and Born charges with their ground state (20 atoms, 60 k-points, further k-points of its own for the field's response): 96 s on 16 vCPUs (Intel Xeon).", "pydefect, finite-size charge corrections, 14 runs: 1 to 3 s each on 4 vCPUs, summing to 28 s.", "Its runs, timed or not, include those on the perfect crystal, and the semilocal search for the defect's structures."]}}